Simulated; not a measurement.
{"formula": "K3PrTb2O6", "space_group": "C2/m", "property": "relaxed structure and formation energy", "method": {"name": "r²SCAN", "program": "our DFT code", "known_error": "On compounds of trivalent lanthanides with 4f in the core in our tests, it missed measured volumes by 1.5% and five formation enthalpies by 0.1 eV per atom on average. Its competing phases and elements may have used any of our builds. Put on one zero, their energies agreed within 0.13 meV per atom in nine of ten, but about one magnetic run in fifty ended in another state."}, "notes": ["A learned potential took the relaxation's first steps, and DFT finished it. No distortion of lower symmetry was looked for, except any that an order of spins or orbitals brings, so the crystal may be unstable against one.", "The hull is built from a list of measured and predicted phases of these elements, in the same method. Most of those were relaxed by a learned potential and then loosely by DFT, which in a few left the potential's cell as it was.", "A label such as K1 counts that element's sites, in the structure's order.", "The formation energy is relative to bcc K, double hcp Pr, hcp Tb (taken without spin, though weak 5d moments would lower that metal by about 20 meV per atom in r²SCAN with 4f frozen) and O₂ molecules.", "Our list of phases has no other structure of this formula, so none was compared.", "Pr and Tb are calculated as trivalent, with their 4f electrons held in the core, so those moments and levels are left out. Their PAW files are pslibrary's, regenerated with an added f projector that was set by agreement with VASP.", "The gap in r²SCAN is usually too narrow, unless a real 4f level lies inside it."], "structure": {"cell": {"a": 6.131, "b": 10.62, "c": 6.547, "beta": 108.18}, "sites": [["K", "2a", 0, 0, 0], ["K", "4g", 0, 0.3316, 0], ["Pr", "2d", 0, 0.5, 0.5], ["Tb", "4h", 0, 0.1666, 0.5], ["O", "4i", 0.2177, 0, 0.6899], ["O", "8j", 0.2358, 0.3273, 0.6893]], "relaxed_in": "r²SCAN", "before_relaxation": {"source": "a calculated one from the Alexandria database", "space_group": "C2/m", "cell": {"a": 6.173, "b": 10.694, "c": 6.616, "beta": 108.12}, "sites": [["K", "2a", 0, 0, 0], ["K", "4g", 0, 0.3315, 0], ["Pr", "2d", 0, 0.5, 0.5], ["Tb", "4h", 0, 0.1667, 0.5], ["O", "4i", 0.2185, 0, 0.6883], ["O", "8j", 0.2348, 0.3279, 0.6878]]}}, "values": {"formation_energy_eV_per_atom": -2.928, "energy_above_hull_meV_per_atom": 7, "band_gap_eV": 4.25, "gap_is_direct": false, "least_direct_gap_eV": 4.34, "density_g_per_cm3": 5.51, "volume_Å3_per_atom": 16.87, "magnetic_order_without_4f_moments": "none", "dimensions_of_bonding": 3, "is_polar": false, "nearest_neighbours_Å": {"Tb–O": 2.33, "Pr–O": 2.42, "K–O": 2.75}, "neighbours": {"K1": "6 O (2 at 2.76 and 4 at 2.84 Å) [KO₆ octahedron, angles 77 to 103°]", "K2": "6 O (2 at 2.75, 2 at 2.84 and 2 at 2.85 Å) [KO₆ octahedron, angles 77 to 104°]", "Pr": "6 O (4 at 2.42 and 2 at 2.43 Å) [PrO₆ octahedron, angles 82 to 98°]", "Tb": "6 O at 2.33 Å [TbO₆ octahedron, angles 81 to 97°]", "O1": "2 Tb at 2.33 Å, 1 Pr at 2.43 Å and 3 K (1 at 2.76 and 2 at 2.85 Å)", "O2": "2 Tb at 2.33 Å, 1 Pr at 2.42 Å and 3 K (1 at 2.75 and 2 at 2.84 Å)"}, "shortest_distances_of_other_pairs_Å": {"K–K": 3.52, "Tb–Tb": 3.54, "Pr–Tb": 3.54, "K–Tb": 3.71, "K–Pr": 3.72}, "lowest_mixture_of_other_formulas": [{"formula": "KTbO2", "space_group": "R-3m", "share_of_atoms": 0.667, "formation_energy_eV_per_atom": -3.01, "structure_is_by_analogy": true}, {"formula": "KPrO2", "space_group": "R-3m", "share_of_atoms": 0.333, "formation_energy_eV_per_atom": -2.785, "structure_is_from": "the Materials Project"}], "energy_above_that_mixture_meV_per_atom": 7}, "notes_on_the_results": {"notes": ["Through its 6 O, Pr shares edges with 6 Tb. Through its 6 O, Tb shares edges with 3 Pr and 3 Tb. That count leaves out K.", "Holding 4f in the core leaves false steps in formation energy from one lanthanide to the next. In our tests against measurement, and relative to La₂O₃, the sesquioxides in plain r²SCAN are bound too weakly by 0.4 eV for each Pr, 0.25 for Nd and 0.1 for Sm, and too strongly by up to 0.1 for Tb to Er and 0.2 for Tm. Gd's and Lu's, with 4f in the valence, are 0.15 and 0.2 too weak on that scale. The steps are smaller in alloys. The energy above the hull mostly cancels these steps. A frozen 4f shell overstates the lanthanides' contraction. In our r²SCAN tests against measured cells, insulators' volumes were typically 2% too large with Pr or Nd and 1 to 2% too small with Dy to Tm, against 0.5% too large with Y, La or Lu. Pr's filled 4f level can really lie above the anions' bands, and narrow the gap greatly. Pr₂O₃'s measured optical gap is 3.9 eV (quoted by Boust et al., arXiv:2110.00400), while in our test HSE06 gave 5.3 with Pr's 4f shell frozen. Tb's filled 4f level can really lie above the anions' bands, and narrow the gap greatly. Tb₂O₃'s measured optical gap is 3.8 eV (quoted by Gillen et al., arXiv:1208.0503), while in our test HSE06 gave 5.1 with Tb's 4f shell frozen.", "No moments survive from a start with parallel spins.", "The band gap is indirect, from Γ to the zone-boundary point k = (0, 1, 0). The least direct gap lies at the zone-boundary point k = (0.5, 0.5, −0.5). Here k is in the reciprocal axes of the conventional cell."]}, "run_times": {"relaxation_and_ground_state": ["The learned potential PET-OMat, first guess at the structure, which DFT may not use (12 atoms): 14 s on 4 vCPUs (AMD EPYC).", "Our DFT code, r²SCAN single point, 2 runs (12 atoms): 16 s (45 k-points, spin-polarised) and 30 s (192 k-points) on 4 vCPUs (Intel Xeon).", "Our DFT code, r²SCAN relaxation (12 atoms, 45 k-points, 5 steps): 21 s on 4 vCPUs (Intel Xeon).", "Our DFT code, r²SCAN single point with band energies (12 atoms, 45 k-points, bands at 118 k-points): 17 s on 16 vCPUs (Intel Xeon).", "Our DFT code, r²SCAN single point with band energies, 2 runs (12 atoms, 45 k-points): 18 s (bands at 27 k-points) and 21 s (bands at 57 k-points) on 4 vCPUs (Intel Xeon).", "Together these used 13 vCPU-minutes."]}}